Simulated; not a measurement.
{"formula": "Sr2NiGa2", "space_group": "C2/m", "property": "plasma frequency and Fermi velocity", "method": {"name": "r²SCAN", "program": "The DFT code and BoltzTraP2 26.3.1", "known_error": "In our tests on 28 metals, its plasma frequencies missed the measured ones by 13% in the median and were mostly too high, most of all in the magnets Fe and FeSn, at 1.7 and 2.6 times the measured."}, "notes": ["BoltzTraP2 interpolated the bands from 1713 irreducible k-points. The sums over the Fermi surface are at 300 K, without spin–orbit coupling. The plasma frequency is Drude's, unscreened. All electrons are taken to have one mean free path λ, which isn't calculated. Correlations that make electrons heavier are left out."], "values": {"plasma_frequency_eV": 3.01, "rms_fermi_velocity_1e5_m_per_s": 3.6, "resistivity_times_mean_free_path_1e-16_ohm_m2": 21.2, "lowest_plasma_frequency_eV": 1.84, "highest_plasma_frequency_eV": 4.36, "resistivity_times_mean_free_path_along_best_axis_1e-16_ohm_m2": 10.6, "resistivity_times_mean_free_path_along_worst_axis_1e-16_ohm_m2": 46.6}, "structure": {"cell": {"a": 11.778, "b": 4.286, "c": 11.214, "beta": 117.53}, "sites": [["Sr", "4i", 0.0097, 0, 0.1606], ["Sr", "4i", 0.1907, 0, 0.614], ["Ni", "4i", 0.2987, 0, 0.1599], ["Ga", "4i", 0.2954, 0, 0.9386], ["Ga", "4i", 0.496, 0, 0.6267]], "relaxed_in": "r²SCAN", "starting_structure": "a calculated one from the Alexandria database"}, "ground_state": {"method": "r²SCAN", "program": "dft", "energy_above_hull_meV_per_atom": 75, "magnetic_order": "none"}, "notes_on_the_results": {"notes": ["The plasma frequency is 4.36 eV along b, 2.18 at 11° from the normal to the ab plane and 1.84 at 11° from a, with a root mean square of 3.01. On their own k-mesh, these sums have 0.67 states per eV and atom at the Fermi level.", "The resistivity times λ is 10.6 × 10⁻¹⁶ Ω m² along b, 38.9 at 11° from the normal to the ab plane and 46.6 at 11° from a, with a harmonic mean of 21.2."]}, "run_times": {"this_property": ["r²SCAN single point with band energies, 7 runs (10 atoms, 200 k-points): from 12 s (bands at 112 k-points) to 69 s (bands at 1,713 k-points) on 16 vCPUs (AMD EPYC), summing to 3.5 min.", "BoltzTraP2, band interpolation and Boltzmann transport, 4 runs (10 atoms, 8 bands): from 4 s (112 irreducible k-points) to 16 s (1,713 irreducible k-points) on 4 vCPUs (AMD EPYC), summing to 30 s.", "Together these used 59 vCPU-minutes."]}}